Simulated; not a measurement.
{"formula": "Zr2Co21B6", "space_group": "Fm-3m", "property": "magnetic ground state among collinear orders", "method": {"name": "r²SCAN", "program": "dft", "known_error": "On metals of V to Ni other than oxides and halides in our tests, it told rightly whether a magnet has a net moment or is an antiferromagnet in 82 of 96, made strong magnets' net moments 14% too large on average, and gave moments to 13 of 22 that have no magnetic order. Its competing phases and elements may have used one too. Put on one zero, their energies agreed within 0.13 meV per atom in nine of ten, but about one magnetic run in fifty ended in another state."}, "notes": ["The moments are spins alone, and a site's is that within a sphere whose radius is about 0.4 of its atom's shortest bond.", "A label such as Co1 counts that element's sites, in the structure's order.", "Moments that are too large can reverse the polarisation's sign, as they do in iron.", "r²SCAN puts the magnetic metals Cr, Fe and Co too low in energy beside many of their compounds, so one that has been made can seem unstable, most of all where that element is among its competing phases.", "In our tests r²SCAN made most magnetic metals' net moments too large, a few by over half. A weak moment can be several times too large, and even a large one may not be real."], "caution": "Some of these results are doubtful; see the notes after them.", "structure": {"cell": {"a": 10.542}, "sites": [["Zr", "8c", 0.25, 0.25, 0.25], ["Co", "4a", 0, 0, 0], ["Co", "32f", 0.3865, 0.3865, 0.3865], ["Co", "48h", 0, 0.1717, 0.1717], ["B", "24e", 0.2704, 0, 0]], "relaxed_in": "r²SCAN", "starting_structure": "a measured one from the Crystallography Open Database"}, "values": {"magnetic_order": "ferromagnetic", "kind_of_order_is_decided_in_this_method": true, "net_moment_μB_per_formula_unit": 27.46, "magnetisation_T": 1.09, "site_moments_μB": {"Zr": -0.24, "Co1": 2.13, "Co2": 1.07, "Co3": 1.65, "B": -0.09}, "spin_polarisation_at_fermi_level_percent": -63, "list_of_orders": [{"order": "parallel spins", "energy_meV_per_magnetic_atom": 0}, {"order": "spins opposed in none of the Co3–Co3 pairs at 2.34 Å, none of the Co2–Co2 pairs at 2.39 Å and all of the Co1–Co3 pairs at 2.56 Å", "energy_meV_per_magnetic_atom": 18.9}, {"order": "spins opposed in 2/3 of the Co3–Co3 pairs at 2.34 Å, none of the Co2–Co2 pairs at 2.39 Å and none of the Co1–Co3 pairs at 2.56 Å", "energy_meV_per_magnetic_atom": 65}, {"order": "spins opposed in all of the Co3–Co3 pairs at 2.34 Å, 4/7 of the Co2–Co2 pairs at 2.39 Å and half of the Co1–Co3 pairs at 2.56 Å (0.4 to 1.9 μB on only 90% of the Co)", "energy_meV_per_magnetic_atom": 138}]}, "ground_state": {"method": "r²SCAN", "program": "dft", "energy_above_hull_meV_per_atom": 55}, "notes_on_the_results": {"notes": ["By their coarse meshes of k-points, the list's energies can be several meV off.", "The polarisation is averaged over about 0.1 eV, and is negative since it favours the minority spin.", "This is the lowest state found from 11 collinear starts. The list's distances and energies, per Co, are from rougher runs with fewer k-points, on the structure relaxed from parallel spins. With the two compared states relaxed and with the full k-points, the best other state lies 19.4 meV per Co higher. The list leaves out further states, from +79 up."]}}